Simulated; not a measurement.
{"formula": "LaWN3", "space_group": "C2/c", "property": "Bader charges", "method": {"name": "r²SCAN, with Bader's analysis of the density", "program": "our DFT code", "known_error": "In our tests on over 100 crystals, our DFT code's and VASP's mean charges of an element differed by 0.01 e in the median, and by about 0.3 e at most, in perchlorates, where our DFT code's match a calculation with all the electrons."}, "notes": ["Sites are numbered by element in the order of the structure's list, and are given only where an element's atoms differ by 0.05 e or more.", "A Bader charge is not an oxidation state: in a salt it's usually smaller, and in an alloy it also counts how the atoms share the space.", "Our own script averages the atoms' charges, and gives any maximum of the density on a bond between two like atoms of a non-metal or metalloid to those atoms.", "The values leave out spin–orbit coupling.", "The remaining notes are on the crystal's structure and ground state.", "The gap in r²SCAN is typically 20 to 30% too narrow, by our tests."], "caution": "The crystal's structure or ground state is in some doubt; see the notes after the results.", "values": {"mean_charges_e": {"La": 2.05, "W": 2.44, "N": -1.5}, "charges_of_unlike_sites_e": {"N1": -1.54, "N2": -1.42, "N3": -1.53}, "mean_basin_volumes_Å3": {"La": 19.5, "W": 12.7, "N": 16.9}}, "structure": {"cell": {"a": 10.86, "b": 10.145, "c": 6.332, "beta": 108.14}, "sites": [["La", "4e", 0, 0.0938, 0.25], ["La", "4e", 0, 0.69, 0.25], ["W", "8f", 0.2087, 0.4114, 0.2516], ["N", "8f", 0.1152, 0.1111, 0.6553], ["N", "8f", 0.1323, 0.2587, 0.1458], ["N", "8f", 0.1518, 0.4799, 0.4934]], "relaxed_in": "r²SCAN", "starting_structure": "a calculated one from the Alexandria database"}, "ground_state": {"method": "r²SCAN", "program": "our DFT code", "energy_above_hull_meV_per_atom": 34, "magnetic_order": "none"}, "notes_on_the_results": {"notes": ["The remaining notes are on the crystal's structure and ground state.", "The crystal lies 34 meV per atom above another structure of this formula, one from the Materials Project in space group R3c."]}, "run_times": {"this_property": ["Our DFT code, r²SCAN single point with Bader charges (20 atoms, 120 k-points): 19 s on 16 vCPUs (Intel Xeon)."]}}